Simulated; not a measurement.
{"formula": "Cs3Y2PuTe6", "space_group": "C2/m", "property": "relaxed structure and formation energy", "method": {"name": "r²SCAN+rVV10", "program": "dft", "known_error": "On compounds of Pa to Cm in our tests, with or without rVV10, it missed over 50 measured formation enthalpies by 0.07 to 0.08 eV per atom and 147 volumes by 2.2% on average."}, "notes": ["A learned potential took the relaxation's first steps, and DFT finished it. No distortion of lower symmetry was looked for, except any that an order of spins or orbitals brings, so the crystal may be unstable against one.", "The values with spin–orbit coupling rest on a further run, with no atom moved and the spins started along c. All the others leave it out. With Pa to Cm we haven't tested the coupling's effect on the formation energy against measurement, and it can differ much between functionals and between programs.", "The hull is built from a list of measured and predicted phases of these elements, in the same method. Most of those were relaxed by a learned potential and then loosely by DFT, which in a few left the potential's cell as it was.", "In our tests the cohesive energies of 22 transition metals missed by 0.4 eV per atom on average, and a compound carries its elements' errors in proportion.", "In our tests the cohesive energies of Th to Cm missed by up to 1 eV per atom.", "The density takes Pu's mass number as 244.", "A label such as Cs1 counts that element's sites, in the structure's order.", "The formation energy is relative to bcc Cs, hcp Y (ferromagnetic in r²SCAN+rVV10, unlike the real metal; the moments lower that metal by about 40 meV per Y atom), distorted δ-Pu (not its usual form, antiferromagnetic in r²SCAN+rVV10, unlike the real metal) and trigonal Te.", "Our list of phases has no other structure of this formula, so none was compared.", "A partly filled 5f shell has several states in r²SCAN, and a calculation can end in one that is up to 0.1 eV per atom above the lowest, with another gap and another ranking of the magnetic orders.", "The moments on plutonium are the spins alone, without the orbital moment, which opposes the spin and is usually as large or larger. The real moments on plutonium, and their order, may be quite different, or they may vanish. With five 5f electrons plutonium's real moment is about 1 μB at most, and with six it is zero, so a larger spin here doesn't mean a larger real moment.", "Plutonium has no stable isotope, so this crystal is radioactive.", "With moments on an open 5f shell, the gap in r²SCAN+rVV10 was typically one to two thirds of HSE06's in our tests, both without spin–orbit coupling, which may narrow them.", "r²SCAN+rVV10 can choose the wrong magnetic order, or give one to a crystal that really has none."], "caution": "Some of these results are doubtful; see the notes after them.", "structure": {"cell": {"a": 7.891, "b": 13.606, "c": 9.22, "beta": 106.54}, "sites": [["Cs", "2a", 0, 0, 0], ["Cs", "4g", 0, 0.3347, 0], ["Y", "4h", 0, 0.1668, 0.5], ["Pu", "2d", 0, 0.5, 0.5], ["Te", "4i", 0.2251, 0, 0.6917], ["Te", "8j", 0.2335, 0.331, 0.6922]], "relaxed_in": "r²SCAN+rVV10", "before_relaxation": {"source": "a calculated one from the Alexandria database", "space_group": "C2/m", "cell": {"a": 7.963, "b": 13.789, "c": 9.285, "beta": 106.64}, "sites": [["Cs", "2a", 0, 0, 0], ["Cs", "4g", 0, 0.3339, 0], ["Y", "4h", 0, 0.1667, 0.5], ["Pu", "2d", 0, 0.5, 0.5], ["Te", "4i", 0.2257, 0, 0.6895], ["Te", "8j", 0.2319, 0.3313, 0.6896]]}}, "values": {"formation_energy_eV_per_atom": -1.604, "energy_above_hull_meV_per_atom": 1, "cohesive_energy_eV_per_atom": 4.08, "band_gap_eV": 0.75, "gap_is_direct": false, "least_direct_gap_eV": 0.9, "density_g_per_cm3": 5.55, "volume_Å3_per_atom": 39.54, "magnetic_order": "ferromagnetic", "kind_of_order_is_decided_in_this_method": false, "net_moment_μB_per_formula_unit": 5.0, "formation_energy_with_spin_orbit_eV_per_atom": -1.59, "band_gap_with_spin_orbit_eV": 0.7, "dimensions_of_bonding": 3, "is_polar": false, "nearest_neighbours_Å": {"Y–Te": 3.11, "Pu–Te": 3.16, "Cs–Te": 3.76}, "neighbours": {"Cs1": "6 Te (2 at 3.76 and 4 at 3.79 Å)", "Cs2": "6 Te (2 at 3.76, 2 at 3.79 and 2 at 3.80 Å)", "Y": "6 Te at 3.11 Å [YTe₆ octahedron, angles 86 to 93°]", "Pu": "6 Te at 3.16 Å [PuTe₆ octahedron, angles 86 to 94°]", "Te1": "2 Y at 3.11 Å, 1 Pu at 3.16 Å and 3 Cs (1 at 3.76 and 2 at 3.79 Å)", "Te2": "2 Y at 3.11 Å, 1 Pu at 3.16 Å and 3 Cs (1 at 3.76, 1 at 3.79 and 1 at 3.80 Å)"}, "lowest_mixture_of_other_formulas": [{"formula": "CsYTe2", "space_group": "P6_3/mmc", "share_of_atoms": 0.667, "formation_energy_eV_per_atom": -1.673, "structure_is_by_analogy": true}, {"formula": "CsPuTe2", "space_group": "P6_3/mmc", "share_of_atoms": 0.333, "formation_energy_eV_per_atom": -1.468, "structure_is_from": "Alexandria"}], "energy_above_that_mixture_meV_per_atom": 1}, "notes_on_the_results": {"notes": ["Another state ties with parallel spins, which are shown by convention.", "Through its 6 Te, Y shares edges with 3 Y and 3 Pu. Through its 6 Te, Pu shares edges with 6 Y. That count leaves out Cs.", "The magnetic order is undecided, since the lowest states are too close to rank with confidence.", "The gap depends on the order: in r²SCAN+rVV10 and on the same k-points, another state, with opposed spins and no net moment, has a gap that is 0.15 eV wider.", "The band gap is indirect, from Γ to the zone-boundary point k = (0.5, 0.5, 0). Both edges of the gap belong to the majority spin. The least direct gap within one spin lies at a point near k = (0.02, 0, 0.25). Here k is in the reciprocal axes of the conventional cell."]}, "run_times": {"relaxation_and_ground_state": ["The learned potential PET-OMat, first guess at the structure, which DFT may not use (12 atoms): 9 s on 4 vCPUs (AMD EPYC).", "r²SCAN+rVV10 single point, 2 runs (12 atoms, spin-polarised): 2.0 min (24 k-points, light settings) and 2.4 min (3×3×3 k-mesh) on 4 vCPUs (Intel Xeon).", "r²SCAN+rVV10 single point, 11 runs (spin-polarised): from 33 s (12 atoms, 30 k-points, light settings) to 8.6 min (24 atoms, 48 k-points) on 16 vCPUs, summing to 20 min.", "r²SCAN+rVV10 relaxation, 5 runs (spin-polarised): from 2.9 min (12 atoms, 100 k-points, 2 steps) to 6.2 min (12 atoms, 45 k-points, 6 steps) on 16 vCPUs (Intel Xeon), summing to 20 min.", "r²SCAN+rVV10 relaxation, 2 runs (24 atoms, spin-polarised, 2 steps): 4.7 min (30 k-points) and 5.4 min (48 k-points) on 32 vCPUs (Intel Xeon).", "r²SCAN+rVV10 single point with band energies, 4 runs (12 atoms, spin-polarised): from 1.7 min (24 k-points, bands at 15 k-points) to 3.0 min (96 k-points, bands at 98 k-points) on 16 vCPUs (Intel Xeon), summing to 9.3 min.", "r²SCAN+rVV10+SOC single point with band energies (12 atoms, 24 k-points, bands at 15 k-points): 4.0 min on 16 vCPUs (AMD EPYC).", "Together these used 20 vCPU-hours."]}}